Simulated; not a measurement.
{"formula": "La2YRhAl3Si2", "space_group": "Amm2", "property": "Bader charges", "method": {"name": "r²SCAN, with Bader's analysis of the density", "program": "our DFT code", "known_error": "In our tests on over 100 crystals, our DFT code's and VASP's mean charges of an element differed by 0.01 e in the median, and by about 0.3 e at most, in perchlorates, where our DFT code's match a calculation with all the electrons."}, "notes": ["Sites are numbered by element in the order of the structure's list, and are given only where an element's atoms differ by 0.05 e or more.", "A Bader charge is not an oxidation state: in a salt it's usually smaller, and in an alloy it also counts how the atoms share the space.", "Our own script averages the atoms' charges, and gives any maximum of the density on a bond between two like atoms of a non-metal or metalloid to those atoms.", "Electrons between the atoms, as in an electride, count as an atom's unless the density has a maximum there."], "values": {"mean_charges_e": {"La": 1.34, "Y": 1.62, "Rh": -2.9, "Al": 0.87, "Si": -2.01}, "charges_of_unlike_sites_e": {"Al1": 0.92, "Al2": 0.84}, "mean_basin_volumes_Å3": {"La": 22.1, "Y": 15.8, "Rh": 30.8, "Al": 13.9, "Si": 29.4}}, "structure": {"cell": {"a": 4.332, "b": 12.531, "c": 7.045}, "sites": [["La", "4d", 0, 0.207, 0], ["Y", "2a", 0, 0, 0.3823], ["Rh", "2a", 0, 0, 0.7911], ["Al", "2b", 0.5, 0, 0.0246], ["Al", "4e", 0.5, 0.1071, 0.6721], ["Si", "4e", 0.5, 0.1555, 0.2975]], "relaxed_in": "r²SCAN", "starting_structure": "a calculated one from the Open Quantum Materials Database"}, "ground_state": {"method": "r²SCAN", "program": "our DFT code", "energy_above_hull_meV_per_atom": 43, "magnetic_order": "none"}, "run_times": {"this_property": ["Our DFT code, r²SCAN single point with Bader charges (9 atoms, 480 k-points): 42 s on 4 vCPUs (AMD EPYC)."]}}